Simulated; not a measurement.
{"material": "amorphous SiO₂/largely crystalline HfO₂ with an oxide layer of Zr", "family": "dipole layers between amorphous silica and largely crystalline hafnia", "design": {"dopant": "Zr", "codopant": null, "share": 50}, "added_cations_1e14_per_cm2": {"Zr": 7.26}, "method": "Learned potentials made this structure. NEP89 quenched the two films, and PET-MAD relaxed them, and then, with every mass set to 25 u, melted the middle of the stack at 5000 K, held it at 3200 K for 4.5 ps, cooled it to 1400 K in 9 ps and then to 100 K, and relaxed it. r²SCAN at 500 eV (PAW, Γ point, dipole correction) then relaxed it for up to 12 steps, towards 0.12 eV/Å. Atoms tagged 0 stayed where the potentials put them, and those tagged 2 moved as one body. The undoped stacks' and crystalline oxides' values were calculated beforehand in the DFT code, with the same PAW files. A threshold shift is the vacuum step of a blank, which is the same stack with a layer of HfO₂, less this stack's.", "check_against_measurements": "This method missed its check: for six elements, differences between mean shifts were 0.32 V off, where 0.25 was allowed and predicting no change gives 0.44. That supports a large change's direction, and not its size. The other quantities are unchecked. No measured shift was compared for Zr.", "limits": "There is no silicon channel, gate metal or fixed charge, and the layer was put at the interface by hand. The potentials have no explicit long-range electrostatics. PET-MAD's energies favour large dipoles more than r²SCAN's do, so it probably exaggerates differences between layers. The slab's free faces can set its gap. The melt's height is fixed by an assumed volume for each oxide, which the added thickness mostly repeats.", "note": "This is one small glass. Its step scatters from glass to glass by 0.6 to 1.2 V, depending on the layer, so only the mean of many is a prediction. A state's shares are as the DFT code divides it among the atoms, and another division would give other shares.", "zero_of_the_shifts": "The blank only adds HfO₂ to HfO₂, which should shift nothing, yet its vacuum step lies 0.26 ± 0.05 V from that of the stack with no layer, for an unknown cause. So the zero of these shifts is unsure by about that much, and those from the blank were mostly more negative than the measured ones. This layer's mean shift is negative from the blank and positive from the stack with no layer, so the calculation doesn't show which way it moves a threshold.", "threshold_shift_of_all_cells_V": {"mean": -0.075, "standard_error": 0.065, "cells": 125, "mean_from_the_stack_with_no_layer": 0.199}, "r2SCAN": {"vacuum_step_hafnia_less_silica_eV": -1.639, "slab_gap_eV": 4.121, "highest_filled_state_shares": {"O": 0.96, "Si": 0.0, "Hf": 0.04, "Zr": 0.0}, "lowest_empty_state_shares": {"O": 0.37, "Si": 0.01, "Hf": 0.07, "Zr": 0.55}, "threshold_shift_V": -0.021, "largest_force_left_eV_per_angstrom": 0.08, "dopants": {"Zr": {"effective_coordination_number": 5.13, "oxygen_bond_angstrom": 2.067, "share_of_its_oxygens_on_Si": 0.38, "share_of_its_oxygens_on_Hf": 0.62}}, "Si_O_Si_bridges": 42, "oxygens_on_one_Si": 12, "O_O_bonds": 0}, "structure_from_the_learned_potentials": {"cell_angstrom": [10.5, 10.5, 29.0], "elements": "O O O O O O Si O O O O Si O Si O O O O O O Si Si O O O Si O O Si Si O O Si O O O Si Si O O O Si O Si O Si O O O O O Si Si Si O O Si Si O Si O Si O Si O O O Si O O O Si O Hf Hf O O Hf O Hf Hf O O Hf O O Hf O O O O O Hf Hf Hf O O O O O O Hf O Hf O O O Hf O Hf O Hf Hf Hf O O Hf O O O O O O Hf O O O O O O O O Hf O O O Hf Hf O O Hf Hf O O Zr O Zr Zr O Zr O O O O O Zr O O O Zr O O O O O Zr O Zr", "tags": "011100101001001010101011100101000010110010110100011001110010010011011101122211221122222221111111222122221222111221111121211112221121122121222111111111111111111111111111", "positions_angstrom": [[5.513, 0.102, 5.43], [9.538, 0.838, 9.802], [10.258, 5.904, 12.246], [6.42, 7.021, 9.915], [1.048, 9.253, 6.193], [4.401, 6.578, 8.318], [4.367, 3.496, 9.561], [0.268, 1.223, 5.388], [3.358, 0.65, 13.747], [9.171, 1.807, 7.375], [7.974, 6.078, 5.26], [4.893, 0.892, 14.083], [6.774, 4.021, 6.239], [9.333, 6.546, 8.002], [7.403, 2.024, 11.014], [2.059, 8.61, 8.507], [8.7, 0.04, 12.234], [5.366, 3.629, 8.32], [9.063, 6.409, 9.602], [2.837, 3.448, 8.88], [5.14, 7.661, 9.228], [8.251, 4.642, 6.039], [4.635, 4.774, 10.547], [8.214, 7.728, 11.63], [3.041, 3.976, 15.774], [6.03, 10.327, 8.444], [4.247, 4.987, 6.276], [6.16, 0.059, 10.033], [10.263, 1.562, 8.527], [2.404, 8.602, 10.072], [8.074, 7.434, 7.447], [4.642, 2.486, 6.021], [9.298, 1.867, 5.755], [9.106, 3.44, 5.317], [9.734, 2.444, 11.936], [2.879, 0.58, 5.929], [5.955, 1.301, 11.093], [1.076, 6.135, 11.378], [4.71, 0.629, 7.903], [7.489, 8.835, 5.334], [0.818, 1.091, 13.56], [4.408, 0.924, 6.313], [1.317, 7.569, 10.698], [0.686, 2.494, 12.639], [7.22, 0.104, 7.39], [5.606, 5.147, 11.793], [5.75, 8.758, 8.207], [9.016, 5.047, 7.428], [2.831, 7.26, 6.373], [1.727, 2.688, 11.363], [2.26, 9.931, 10.975], [1.318, 0.357, 6.309], [1.547, 7.996, 7.099], [1.543, 3.497, 9.921], [5.044, 6.579, 12.436], [1.271, 5.047, 10.221], [7.268, 7.373, 6.014], [4.265, 6.544, 6.696], [3.533, 8.337, 13.418], [5.257, 3.793, 6.708], [1.049, 0.831, 7.846], [3.545, 6.75, 13.08], [5.643, 7.14, 6.054], [7.098, 10.354, 5.778], [4.761, 2.218, 10.488], [3.982, 8.18, 10.248], [0.276, 7.023, 7.382], [8.843, 1.284, 11.232], [7.202, 5.269, 11.459], [0.287, 2.974, 9.09], [8.124, 0.929, 5.116], [7.794, 6.577, 10.628], [2.272, 0.984, 16.442], [0.509, 1.924, 23.453], [0.509, 7.179, 23.451], [5.762, 3.078, 23.874], [0.389, 8.842, 13.122], [7.331, 10.018, 15.878], [9.263, 8.329, 23.876], [9.26, 9.764, 22.347], [0.616, 4.397, 19.57], [0.79, 2.474, 19.2], [2.254, 8.327, 23.877], [7.509, 7.181, 23.456], [7.509, 0.675, 21.866], [4.008, 0.675, 21.864], [2.259, 4.513, 22.354], [5.76, 8.328, 23.884], [9.26, 5.887, 23.824], [5.718, 4.558, 20.258], [5.386, 10.195, 15.123], [2.297, 10.365, 20.088], [7.334, 6.193, 17.098], [0.487, 0.543, 19.632], [5.386, 8.56, 18.375], [6.187, 6.688, 18.676], [7.513, 3.401, 22.06], [4.009, 5.926, 21.869], [0.512, 5.918, 21.872], [6.066, 1.892, 19.821], [0.511, 3.392, 22.062], [4.009, 7.177, 23.456], [5.756, 0.637, 23.821], [2.258, 9.762, 22.346], [3.434, 2.37, 18.671], [0.509, 8.642, 22.053], [2.262, 5.885, 23.826], [5.761, 4.518, 22.35], [7.085, 10.041, 17.902], [4.177, 0.914, 19.719], [5.75, 9.784, 20.138], [5.759, 9.766, 22.352], [9.263, 4.516, 22.353], [7.344, 3.557, 19.698], [4.151, 10.225, 18.084], [3.854, 7.721, 19.325], [0.463, 0.588, 15.542], [3.938, 8.011, 16.544], [2.257, 3.074, 23.882], [9.206, 7.128, 14.541], [4.01, 3.4, 22.065], [1.129, 4.714, 17.714], [9.063, 7.081, 17.327], [2.442, 9.452, 17.252], [2.408, 4.824, 20.249], [9.258, 0.634, 23.82], [4.01, 8.649, 22.067], [0.509, 0.668, 21.868], [1.484, 7.614, 17.441], [9.169, 4.396, 20.18], [7.508, 5.927, 21.872], [9.275, 10.103, 20.197], [10.355, 7.846, 16.051], [9.26, 3.076, 23.879], [5.757, 5.886, 23.824], [0.542, 10.198, 17.817], [7.51, 1.931, 23.449], [4.216, 5.828, 19.678], [7.508, 8.649, 22.065], [2.258, 0.632, 23.818], [4.008, 1.927, 23.45], [7.488, 0.39, 19.644], [7.068, 8.701, 14.196], [7.389, 4.248, 17.821], [2.619, 6.138, 16.569], [3.831, 5.252, 17.841], [5.342, 7.846, 14.911], [8.893, 8.733, 13.104], [0.94, 6.201, 15.311], [2.185, 2.865, 17.224], [5.672, 0.847, 12.625], [9.36, 9.687, 15.5], [8.726, 4.463, 15.496], [6.093, 5.814, 15.496], [3.765, 6.163, 14.61], [10.078, 5.273, 14.171], [8.448, 1.994, 18.762], [1.501, 9.306, 15.434], [2.362, 5.98, 12.392], [8.659, 2.894, 16.719], [0.723, 3.677, 13.706], [0.086, 2.345, 16.482], [6.493, 8.125, 16.575], [5.197, 2.258, 14.924], [7.851, 1.448, 15.752], [4.878, 4.195, 14.905], [5.295, 4.121, 12.997], [2.082, 9.815, 12.951]]}, "structure_after_r2SCAN": {"cell_angstrom": [10.5, 10.5, 29.0], "elements": "O O O O O O Si O O O O Si O Si O O O O O O Si Si O O O Si O O Si Si O O Si O O O Si Si O O O Si O Si O Si O O O O O Si Si Si O O Si Si O Si O Si O Si O O O Si O O O Si O Hf Hf O O Hf O Hf Hf O O Hf O O Hf O O O O O Hf Hf Hf O O O O O O Hf O Hf O O O Hf O Hf O Hf Hf Hf O O Hf O O O O O O Hf O O O O O O O O Hf O O O Hf Hf O O Hf Hf O O Zr O Zr Zr O Zr O O O O O Zr O O O Zr O O O O O Zr O Zr", "tags": "011100101001001010101011100101000010110010110100011001110010010011011101122211221122222221111111222122221222111221111121211112221121122121222111111111111111111111111111", "positions_angstrom": [[5.513, 0.102, 5.43], [9.626, 0.781, 9.79], [10.407, 6.207, 12.322], [6.461, 6.998, 9.849], [1.048, 9.253, 6.193], [4.401, 6.578, 8.318], [4.372, 3.488, 9.556], [0.268, 1.223, 5.388], [3.624, 0.807, 13.762], [9.171, 1.807, 7.375], [7.974, 6.078, 5.26], [5.166, 1.057, 14.078], [6.774, 4.021, 6.239], [9.333, 6.546, 8.002], [7.55, 1.999, 10.939], [2.059, 8.61, 8.507], [8.924, -0.03, 12.191], [5.366, 3.629, 8.32], [9.122, 6.436, 9.6], [2.837, 3.448, 8.88], [5.163, 7.652, 9.216], [8.251, 4.642, 6.039], [4.624, 4.774, 10.532], [8.19, 7.668, 11.651], [3.401, 4.201, 15.648], [6.03, 10.327, 8.444], [4.247, 4.987, 6.276], [6.199, 0.064, 10.026], [10.263, 1.562, 8.527], [2.467, 8.667, 10.058], [8.074, 7.434, 7.447], [4.642, 2.486, 6.021], [9.298, 1.867, 5.755], [9.106, 3.44, 5.317], [9.838, 2.407, 11.943], [2.879, 0.58, 5.929], [6.078, 1.339, 11.05], [1.238, 6.232, 11.416], [4.71, 0.629, 7.903], [7.489, 8.835, 5.334], [1.054, 1.199, 13.565], [4.408, 0.924, 6.313], [1.39, 7.629, 10.675], [0.799, 2.531, 12.603], [7.22, 0.104, 7.39], [5.69, 5.147, 11.695], [5.75, 8.758, 8.207], [9.016, 5.047, 7.428], [2.831, 7.26, 6.373], [1.822, 2.672, 11.323], [2.361, 9.991, 10.974], [1.318, 0.357, 6.309], [1.547, 7.996, 7.099], [1.556, 3.508, 9.92], [5.223, 6.623, 12.278], [1.299, 5.043, 10.344], [7.268, 7.373, 6.014], [4.265, 6.544, 6.696], [3.839, 8.487, 13.314], [5.257, 3.793, 6.708], [1.049, 0.831, 7.846], [3.802, 6.893, 13.025], [5.643, 7.14, 6.054], [7.098, 10.354, 5.778], [4.851, 2.237, 10.483], [4.03, 8.201, 10.24], [0.276, 7.023, 7.382], [8.968, 1.244, 11.222], [7.274, 5.189, 11.306], [0.283, 2.986, 9.106], [8.124, 0.929, 5.116], [7.825, 6.563, 10.581], [2.767, 1.231, 16.409], [1.159, 2.279, 23.311], [1.16, 7.534, 23.309], [6.412, 3.432, 23.732], [0.706, 8.862, 13.224], [7.778, 10.274, 15.707], [9.913, 8.684, 23.734], [9.91, 10.119, 22.205], [1.228, 4.721, 19.488], [1.418, 2.784, 19.088], [2.904, 8.682, 23.735], [8.159, 7.535, 23.314], [8.159, 1.03, 21.724], [4.659, 1.03, 21.722], [2.91, 4.868, 22.212], [6.41, 8.683, 23.742], [9.91, 6.241, 23.682], [6.358, 4.858, 20.133], [5.762, 10.37, 15.066], [2.919, 10.675, 19.952], [7.955, 6.414, 16.817], [1.105, 0.853, 19.518], [6.012, 8.794, 18.256], [6.735, 6.898, 18.446], [8.163, 3.756, 21.918], [4.659, 6.281, 21.727], [1.162, 6.272, 21.73], [6.688, 2.155, 19.666], [1.161, 3.747, 21.92], [4.659, 7.532, 23.314], [6.406, 0.992, 23.679], [2.908, 10.117, 22.204], [4.07, 2.634, 18.519], [1.159, 8.996, 21.911], [2.912, 6.239, 23.684], [6.411, 4.872, 22.208], [7.651, 10.312, 17.745], [4.806, 1.174, 19.551], [6.387, 10.054, 20.003], [6.409, 10.12, 22.21], [9.913, 4.87, 22.211], [7.956, 3.836, 19.6], [4.752, 10.454, 17.943], [4.461, 7.978, 19.193], [0.875, 0.808, 15.603], [4.421, 8.237, 16.407], [2.907, 3.429, 23.74], [9.446, 7.285, 14.689], [4.66, 3.755, 21.923], [1.686, 5.02, 17.629], [9.622, 7.314, 17.345], [3.015, 9.701, 17.128], [3.052, 5.115, 20.105], [9.908, 0.989, 23.678], [4.66, 9.003, 21.925], [1.159, 1.023, 21.726], [1.99, 7.904, 17.347], [9.788, 4.684, 20.058], [8.158, 6.282, 21.73], [9.9, 10.422, 20.076], [10.82, 8.112, 16.004], [9.91, 3.431, 23.737], [6.408, 6.241, 23.682], [1.07, 10.468, 17.724], [8.16, 2.286, 23.307], [4.859, 6.086, 19.48], [8.159, 9.004, 21.923], [2.908, 0.987, 23.676], [4.658, 2.282, 23.308], [8.103, 0.649, 19.482], [7.477, 8.932, 14.071], [7.911, 4.515, 17.741], [3.07, 6.377, 16.494], [4.403, 5.492, 17.647], [5.764, 8.031, 14.803], [9.212, 8.637, 12.975], [1.38, 6.477, 15.227], [2.703, 3.097, 17.168], [5.894, 0.961, 12.608], [9.809, 9.906, 15.548], [9.131, 4.81, 15.571], [6.53, 6.051, 15.306], [4.147, 6.355, 14.545], [10.485, 5.499, 14.213], [9.073, 2.27, 18.646], [1.974, 9.579, 15.349], [2.536, 6.135, 12.433], [9.142, 3.121, 16.667], [0.826, 3.794, 13.585], [0.579, 2.642, 16.41], [7.03, 8.36, 16.418], [5.525, 2.42, 14.917], [8.378, 1.705, 15.619], [5.257, 4.384, 14.878], [5.455, 4.18, 12.957], [2.345, 9.939, 12.984]]}, "run_times": ["melt and quench of 2 cells with the learned potential PET-MAD, 64 runs (168 atoms): 2,068 to 5,684 s each on 4 vCPUs (AMD EPYC, Intel Xeon).", "r²SCAN relaxation, 127 runs (168 atoms): 86 to 1,013 s each on 16 vCPUs (AMD EPYC, Intel Xeon).", "HSE06 single point, 4 runs (168 atoms): 453 to 601 s each on 16 vCPUs (AMD EPYC)."]}